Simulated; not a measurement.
{"formula": "NbCoPd", "space_group": "Cmcm", "property": "magnetic moments under pressure", "method": {"name": "r²SCAN, from cells of slightly less and more volume with the shape and atoms relaxed, at 0 K", "program": "dft", "known_error": "In our tests of r²SCAN on three strongly magnetic metals, the net moment's fall with pressure was within 12% of the measured one in two of them, but three times too small in YFe₂, and in 29 crystals whose d ln m/d ln V was 1 or more, another meta-GGA found no magnetic order in half, and typically differed by a factor of two in the rest."}, "notes": ["The remaining notes are on the crystal's structure and ground state.", "r²SCAN puts the magnetic metals Cr, Fe and Co too low in energy beside many of their compounds, so one that has been made can seem unstable, most of all where that element is among its competing phases.", "r²SCAN can give a metal moments that are too large, or that the real one lacks, and can choose the wrong order."], "values": {"log_moment_slope_with_log_volume": 2.04, "hydrostatic_bulk_modulus_GPa": 190}, "structure": {"cell": {"a": 3.031, "b": 13.263, "c": 4.305}, "sites": [["Nb", "4c", 0, 0.095, 0.25], ["Co", "4c", 0, 0.4408, 0.25], ["Pd", "4c", 0, 0.7743, 0.25]], "relaxed_in": "r²SCAN", "starting_structure": "a calculated one from the Alexandria database"}, "ground_state": {"method": "r²SCAN", "program": "dft", "energy_above_hull_meV_per_atom": 26, "magnetic_order": "antiferromagnetic"}, "notes_on_the_results": {"notes": ["With 2% less and more volume (steps of 0.02 in ln V), and the shape and atoms relaxed, in the same magnetic order, the pressure changes by +3.97 and −3.63 GPa, which is a bulk modulus of 190 GPa. Each 1% of volume changes a by 0.59%, b by 0.11% and c by 0.29%.", "The integral of the spin density's size, which is 0.59 μB per atom, changes by −4.24% when squeezed and by +3.92% when stretched, so d ln m/d ln V is 2.04."]}, "run_times": {"this_property": ["r²SCAN relaxation in a fixed cell, 8 runs (6 atoms, 1,080 k-points, spin-polarised): from 14 s to 32 s (both of those: 2 steps) on 16 vCPUs, summing to 3.2 min."]}}